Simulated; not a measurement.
{"formula": "YMn2O5", "space_group": "Pbam", "property": "thermal expansion", "method": {"name": "the quasi-harmonic approximation to first order (Grüneisen's relation), by finite displacements in r²SCAN+U", "program": "The DFT code for the forces and stresses, with our own scripts for the phonons and their sums", "known_error": "In our test of r²SCAN on 31 insulators without moments, mostly simple and all bonded in three dimensions, the mean coefficient near 300 K was typically 9% from the measured one, and nine in ten were within 20%, while the seven whose axes were compared, all uniaxial, were typically 1 × 10⁻⁶/K off along an axis and 4 at worst, which a crystal that expands more may exceed."}, "notes": ["The phonons are frozen waves at 2 special wavevectors, in supercells of up to 128 atoms, with the crystal pulled and pushed by up to 0.8%.", "The modes and the stiffness are kept as at 0 K, so above 300 K a real crystal's coefficient usually rises further than these do.", "The full quasi-harmonic approximation, which lets the crystal soften as it swells and here, as a simplification, takes each frequency as a straight line in the strain, tends to overshoot in insulators.", "The listed modes are at the volume of 0 K, and their Grüneisen parameters are for pressure from all sides. A single mode's is less sure than a group's, above all at a low frequency.", "Left out are defects, melting and other changes of phase, and any anharmonicity beyond the modes' shift with strain.", "The spins are held in their order of 0 K at every temperature, so the change of volume as that order is lost, as in Invar, is left out too, as is their heat capacity.", "Heat's excitation of an ion's low-lying d or f levels isn't calculated, so where such levels are unequally filled the axes can be far off.", "A mean coefficient is over the directions, and at one temperature unless a range is named. The bulk moduli are Reuss's bound. Those at 0 and 300 K are the static lattice's at those temperatures' volumes, so they have only the softening that comes from swelling. The modes are grouped by frequency, and their Grüneisen parameters are weighted by heat capacity. Those, the thermal pressures and any compliances are at the volume of 0 K with zero-point motion, and the mean coefficient is the thermal pressure over three times the modulus there.", "Wavevectors q are in the reciprocal axes of the conventional cell.", "The remaining notes are on the crystal's structure and ground state.", "In our tests on oxides, the gap in r²SCAN with a U missed measured ones by 0.5 eV on average, and was about as often too wide as too narrow.", "r²SCAN+U can choose the wrong magnetic order, or give one to a crystal that really has none."], "caution": "Some of these results are doubtful; see the notes after them.", "values": {"mean_linear_expansion_at_300_K_1e-6_per_K": 7.0, "expansion_by_axis_at_300_K_1e-6_per_K": {"a": 12.3, "b": 3.3, "c": 5.4}, "thermal_pressure_by_axis_at_300_K_MPa_per_K": {"a": 3.5, "b": 3.1, "c": 3.7}, "compliances_at_0_K_per_TPa": {"S11": 6.66, "S22": 3.44, "S33": 3.53, "S12": -1.49, "S13": -1.67, "S23": -0.62}, "mean_linear_expansion_by_temperature_1e-6_per_K": {"100 K": null, "200 K": 5.4, "300 K": 7.0, "400 K": 7.8, "500 K": 8.3, "700 K": 8.8, "1000 K": 9.0, "1300 K": 9.1}, "mean_linear_expansion_from_300_to_1000_K_1e-6_per_K": 8.5, "fully_quasi_harmonic_expansion_at_300_K_1e-6_per_K": 7.2, "mean_gruneisen_parameter_at_300_K": 1.25, "mean_frequency_by_third_of_the_modes_cm-1": {"lowest": 190, "middle": 389, "highest": 587}, "gruneisen_parameter_by_third_of_the_modes": {"lowest": 1.4, "middle": 1.1, "highest": 1.1}, "part_of_mean_expansion_by_third_of_the_modes_1e-6_per_K": {"lowest": 3.4, "middle": 2.1, "highest": 1.6}, "thermal_pressure_at_300_K_MPa_per_K": 3.5, "zero_point_swelling_percent_of_volume": 0.75, "volume_at_300_K_Å3_per_atom": 11.08, "density_at_300_K_g_per_cm3": 5.22, "static_bulk_modulus_GPa": 169, "bulk_modulus_at_0_K_GPa": 165, "bulk_modulus_at_300_K_GPa": 163, "heat_capacity_at_constant_pressure_at_300_K_J_per_K_mol_atoms": 18.6, "specific_heat_at_300_K_J_per_g_K": 0.534, "calculated_wavevectors": [{"at": "q = (0, 1/2, 0)", "percent_of_zone": 50.0, "modes_as_cm-1_and_gruneisen_parameter": [[71, 0.9], [72, 0.9], [82, 1.4], [83, 1.4], [131, 1.7], [133, 1.7], [146, 0.9], [147, 1.0], [150, 1.1], [151, 1.2], [156, 1.6], [156, 1.6], [167, 1.6], [167, 1.6], [177, 2.42], [177, 2.45], [201, 1.65], [201, 1.64], [218, 1.57], [218, 1.66], [221, 1.88], [222, 1.86], [229, 1.3], [231, 1.32], [235, 1.53], [235, 1.52], [253, 1.19], [257, 1.19], [263, 1.3], [263, 0.98], [264, 0.97], [265, 1.25], [286, 1.58], [287, 1.6], [289, 0.52], [290, 0.56], [311, 1.0], [311, 1.02], [327, 1.21], [327, 1.23], [337, 1.01], [338, 1.02], [340, 0.97], [340, 0.98], [354, 0.93], [355, 0.94], [378, 0.98], [380, 0.97], [411, 0.88], [413, 0.88], [432, 0.96], [434, 0.95], [436, 1.62], [436, 1.64], [438, 1.39], [438, 1.43], [461, 1.45], [461, 1.43], [466, 1.12], [466, 1.12], [469, 1.08], [470, 1.03], [482, 1.07], [484, 1.11], [497, 1.19], [497, 1.19], [502, 1.01], [508, 1.0], [523, 1.16], [524, 1.15], [529, 1.06], [530, 1.06], [540, 1.29], [542, 1.29], [549, 1.43], [550, 1.06], [550, 1.4], [552, 1.03], [559, 1.16], [560, 1.15], [571, 1.2], [571, 1.18], [607, 1.13], [610, 1.12], [616, 1.06], [618, 1.04], [626, 1.19], [628, 1.18], [638, 1.03], [640, 1.04], [665, 1.15], [671, 1.08], [695, 1.19], [697, 1.16], [715, 1.1], [716, 1.12]]}, {"at": "q = (0, 1/2, 1/2)", "percent_of_zone": 50.0, "modes_as_cm-1_and_gruneisen_parameter": [[118, 1.3], [119, 1.3], [132, 1.1], [134, 1.1], [141, 1.0], [142, 1.0], [147, 1.5], [147, 1.5], [155, 1.1], [155, 1.1], [159, 1.7], [159, 1.7], [166, 1.7], [169, 1.7], [177, 1.12], [177, 1.13], [197, 1.59], [199, 1.61], [206, 1.67], [206, 1.7], [216, 1.14], [217, 1.29], [239, 1.83], [240, 1.84], [249, 1.9], [250, 1.89], [253, 0.66], [254, 0.67], [260, 1.96], [262, 1.88], [292, 1.57], [292, 1.55], [294, 0.55], [296, 0.53], [304, 1.19], [304, 1.18], [313, 0.92], [313, 0.99], [322, 1.32], [323, 1.35], [325, 0.93], [325, 0.89], [335, 0.74], [336, 0.74], [355, 1.13], [356, 1.14], [368, 1.1], [372, 1.1], [386, 0.69], [387, 0.74], [421, 0.44], [423, 0.42], [450, 1.31], [451, 1.35], [453, 1.32], [455, 1.35], [461, 1.17], [462, 1.19], [475, 1.45], [476, 1.44], [476, 1.23], [479, 1.23], [484, 1.42], [484, 1.42], [491, 1.14], [492, 1.17], [514, 1.13], [515, 1.11], [523, 1.38], [524, 1.38], [526, 1.08], [528, 1.01], [530, 0.98], [531, 1.07], [546, 1.46], [546, 1.46], [560, 0.91], [561, 0.91], [580, 1.13], [584, 1.11], [588, 1.16], [589, 1.14], [597, 1.17], [597, 1.15], [599, 1.35], [602, 1.31], [637, 1.06], [637, 1.05], [643, 1.2], [652, 1.12], [661, 1.06], [661, 1.04], [691, 1.24], [692, 0.97], [693, 0.98], [701, 1.21]]}]}, "structure": {"cell": {"a": 7.266, "b": 8.49, "c": 5.686}, "sites": [["Y", "4g", 0.1379, 0.3288, 0], ["Mn", "4e", 0, 0, 0.2548], ["Mn", "4h", 0.0873, 0.6507, 0.5], ["O", "4f", 0, 0.5, 0.2713], ["O", "4g", 0.1624, 0.056, 0], ["O", "4h", 0.1512, 0.0675, 0.5], ["O", "8i", 0.1053, 0.794, 0.2428]], "relaxed_in": "r²SCAN+U (U = 1.7 eV on Mn)", "starting_structure": "a calculated one from the Materials Project"}, "ground_state": {"method": "r²SCAN+U", "program": "dft", "energy_above_hull_meV_per_atom": 0, "magnetic_order": "antiferromagnetic"}, "notes_on_the_results": {"notes": ["As a check, a set that samples the zone more coarsely (one special wavevector, in a supercell of 64 atoms) gives a mean coefficient of 7.1 × 10⁻⁶/K and a mean Grüneisen parameter of 1.26, both at 300 K. Along an axis the two sets' coefficients differ by up to 0.5 × 10⁻⁶/K. Both sets were chosen by the learned potential PET-OMat, which gives 7.8 × 10⁻⁶/K for the mean coefficient at 300 K, on a structure that the potential relaxed and DFT didn't.", "At 100 K these wavevectors give a mean coefficient of 2.4 × 10⁻⁶/K, which may be far off and isn't counted as a result, since they stand poorly for the lowest modes.", "In the coarser set of wavevectors, the Grüneisen parameters of the groups of modes differ by up to 0.03, and their mean frequencies by up to 2%.", "No mode at these wavevectors has a negative Grüneisen parameter.", "In DFT the crystal has no imaginary mode at the wavevectors that were calculated for these numbers, near the volume that zero-point motion gives it. It is stable throughout the zone in the learned potential PET-OMat, on a structure that the potential relaxed and DFT didn't.", "A separate calculation of its harmonic spectrum, by frozen waves, found no imaginary mode at its own wavevectors."]}, "run_times": {"this_property": ["The learned potential PET-OMat, relaxation, and quasi-harmonic phonons in supercells (32-atom unit cell): 4.2 min on 16 vCPUs (AMD EPYC).", "r²SCAN+U single point, 382 runs (spin-polarised): from 31 s (64 atoms, 40 k-points) to 7.3 min (128 atoms, 20 k-points, 543 eV cutoff) on 16 vCPUs, summing to 21 h.", "Together these used 333 vCPU-hours."]}}